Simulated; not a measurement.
{"formula": "RbClO3", "space_group": "R3m", "property": "relaxed structure and ground state", "method": {"name": "MS2", "program": "VASP 6.6.1", "in_general": "The crystal is relaxed with density functional theory in VASP, a plane-wave PAW code, using MS2, a meta-GGA functional, with spin. DFT starts from a learned potential's guess (PET-MAD or PET-OMat) where that lies near the starting structure, and from the starting structure too where the guess goes far. A few collinear magnetic orders are tried wherever a moment survives, and the relaxation keeps the starting symmetry unless such an order lowers it. All this is at 0 K, for perfectly ordered crystals, without zero-point energy, spin–orbit coupling, a Hubbard U or long-range dispersion forces. VASP gives the energies, forces and stresses, and our own optimiser moves the atoms and the cell, with the stress corrected for the finite cutoff. In our tests, runs on one structure settled in states up to 0.17 eV per atom apart, and volumes were up to 8% too small."}, "values": {"volume_Å3_per_atom": 17.59, "density_g_per_cm3": 3.19, "formation_energy_eV_per_atom": -0.699, "band_gap_eV": 5.78, "least_direct_gap_eV": 5.78, "magnetic_order": "none"}, "structure": {"cell": {"a": 6.074, "c": 8.258}, "sites": [["Rb", "3a", 0, 0, 0], ["Cl", "3a", 0, 0, 0.4685], ["O", "9b", 0.1315, 0.8685, 0.3991]], "relaxed_in": "MS2", "starting_structure": "a measured one from the Crystallography Open Database", "before_relaxation": {"space_group": "R3m", "cell": {"a": 6.092, "c": 8.173}, "sites": [["Rb", "3a", 0, 0, 0], ["Cl", "3a", 0, 0, 0.4668], ["O", "9b", 0.1296, 0.8704, 0.3981]]}}, "measured": ["Measured at an unlisted temperature: a = 6.092 Å and c = 8.173 Å (Brunton, Materials Research Bulletin 8, 791, 1973; COD 1524107). The relaxed volume is 0.4% larger. In the measured cell, the relaxed fractional coordinates put every atom within 0.02 Å of its measured place."], "notes_on_the_results": {"notes": ["Relaxed RbClO₃: space group R3m, 5 atoms in the primitive cell, 17.59 Å³ per atom, 3.19 g/cm³", "Neighbours: Rb has 12 O (3 at 3.06, 6 at 3.11 and 3 at 3.57 Å) [distorted RbO₁₂ cuboctahedron]. Cl has 3 O at 1.50 Å. O has 1 Cl at 1.50 Å and 4 Rb (1 at 3.06, 2 at 3.11 and 1 at 3.57 Å). The shortest Rb–Cl distance is 3.68 Å.", "Formation energy: −0.699 eV per atom, from bcc Rb (space group Im-3m), Cl₂ molecules and O₂ molecules.", "Magnetism: no moments survive from a start with parallel spins.", "Band gap (MS2): 5.78 eV, direct, at the zone-boundary point k = (0, 0, 1.5). Here k is in the reciprocal axes of the conventional cell."]}, "run_times": {"this_calculation": ["VASP, MS2 single point, 2 runs (5 atoms): 30 s (54 k-points, spin-polarised, light settings) and 31 s (256 k-points) on 4 vCPUs (Intel Xeon).", "The learned potential PET-OMat, finite-difference Hessian to precondition DFT's relaxation (5 atoms): 10 s on 4 vCPUs (Intel Xeon).", "VASP, MS2 relaxation (5 atoms, 54 k-points, 3 steps): 68 s on 4 vCPUs (Intel Xeon).", "VASP, MS2 single point with band energies (5 atoms, 108 k-points, bands at 115 k-points): 90 s on 4 vCPUs (Intel Xeon).", "Together these used 15 vCPU-minutes."]}}